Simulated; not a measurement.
{"formula": "LaYPd4In2", "space_group": "P-6m2", "property": "relaxed structure and formation energy", "method": {"name": "r²SCAN", "program": "dft", "known_error": "On alloys and other crystals with few anions or none in our tests, it missed measured formation enthalpies by 0.05 eV per atom and volumes by 1.5% on average. Its competing phases and elements may have used any of our builds. Put on one zero, their energies agreed within 0.13 meV per atom in nine of ten, but about one magnetic run in fifty ended in another state."}, "notes": ["A learned potential took the relaxation's first steps, and DFT finished it. No distortion of lower symmetry was looked for, except any that an order of spins or orbitals brings, so the crystal may be unstable against one.", "The hull is built from a list of measured and predicted phases of these elements, in the same method. Most of those were relaxed by a learned potential and then loosely by DFT, which in a few left the potential's cell as it was.", "In our tests the cohesive energies of 22 transition metals missed by 0.4 eV per atom on average, and a compound carries its elements' errors in proportion.", "The states at the Fermi level are averaged over about 0.1 eV.", "A label such as Pd1 counts that element's sites, in the structure's order.", "Our list of phases has no other structure of this formula, so none was compared."], "structure": {"cell": {"a": 4.621, "c": 9.134}, "sites": [["La", "1a", 0, 0, 0], ["Y", "1d", "1/3", "2/3", 0.5], ["Pd", "2g", 0, 0, 0.339], ["Pd", "2h", "1/3", "2/3", 0.1779], ["In", "2i", "2/3", "1/3", 0.2625]], "relaxed_in": "r²SCAN", "before_relaxation": {"source": "a calculated one from the Open Quantum Materials Database", "space_group": "P-6m2", "cell": {"a": 4.651, "c": 9.082}, "sites": [["La", "1a", 0, 0, 0], ["Y", "1d", "1/3", "2/3", 0.5], ["Pd", "2g", 0, 0, 0.3392], ["Pd", "2h", "1/3", "2/3", 0.1733], ["In", "2i", "2/3", "1/3", 0.2616]]}}, "values": {"formation_energy_eV_per_atom": -0.86, "energy_above_hull_meV_per_atom": 3, "cohesive_energy_eV_per_atom": 4.52, "band_gap_eV": 0.0, "states_at_fermi_level_per_eV_per_atom": 0.52, "unenhanced_sommerfeld_coefficient_mJ_per_K2_per_mol_of_atoms": 1.22, "density_g_per_cm3": 8.68, "volume_Å3_per_atom": 21.12, "magnetic_order": "none", "dimensions_of_bonding": 3, "is_polar": false, "nearest_neighbours_Å": {"Pd–In": 2.76, "Y–Pd": 2.94, "La–Pd": 3.1}, "neighbours": {"La": "8 Pd (2 at 3.10 and 6 at 3.12 Å) and 6 In at 3.59 Å", "Y": "8 Pd (2 at 2.94 and 6 at 3.05 Å) and 6 In at 3.44 Å", "Pd1": "3 In at 2.76 Å, 4 Pd (1 at 2.94 and 3 at 3.05 Å), 3 Y at 3.05 Å and 1 La at 3.10 Å", "Pd2": "3 In at 2.78 Å, 1 Y at 2.94 Å, 4 Pd (3 at 3.05 and 1 at 3.25 Å) and 3 La at 3.12 Å", "In": "6 Pd (3 at 2.76 and 3 at 2.78 Å), 3 Y at 3.44 Å and 3 La at 3.59 Å"}, "lowest_mixture_of_other_formulas": [{"formula": "LaPd2In", "space_group": "P6_3/mmc", "share_of_atoms": 0.5, "formation_energy_eV_per_atom": -0.85, "structure_is_from": "the Materials Project"}, {"formula": "YPd2In", "space_group": "P6_3/mmc", "share_of_atoms": 0.5, "formation_energy_eV_per_atom": -0.876, "structure_is_by_analogy": true}], "energy_above_that_mixture_meV_per_atom": 3}, "notes_on_the_results": {"notes": ["The formation energy is relative to double hcp La, hcp Y (ferromagnetic in r²SCAN, unlike the real metal; the moments lower that metal by about 40 meV per Y atom), fcc Pd (ferromagnetic in r²SCAN, unlike the real metal; the moments lower that metal by about 10 meV per Pd atom) and tetragonal In.", "No lower state came from starting with parallel spins."]}, "run_times": {"relaxation_and_ground_state": ["The learned potential PET-MAD, first guess at the structure, which DFT may not use (8 atoms): 13 s on 4 vCPUs (Intel Xeon).", "r²SCAN single point, 5 runs (8 atoms): from 12 s (75 k-points, spin-polarised) to 27 s (726 k-points) on 4 vCPUs (AMD EPYC), summing to 92 s.", "r²SCAN relaxation (8 atoms, 256 k-points, 5 steps): 30 s on 4 vCPUs (AMD EPYC).", "r²SCAN single point with band energies (8 atoms, 405 k-points, bands at 128 k-points): 40 s on 4 vCPUs (AMD EPYC).", "Together these used 12 vCPU-minutes."]}}